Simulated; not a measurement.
{"formula": "CrRh3As4", "space_group": "Pm", "property": "altermagnetism and spin splitting", "method": {"name": "r²SCAN", "program": "dft", "known_error": "Its classing of a given order agreed with a second analysis for all 137 antiferromagnets in our tests, so it is as sure as the calculated order and structure."}, "notes": ["The remaining notes are on the crystal's structure and ground state.", "r²SCAN puts the magnetic metals Cr, Fe and Co too low in energy beside many of their compounds, so one that has been made can seem unstable, most of all where that element is among its competing phases.", "r²SCAN can give a metal moments that are too large, or that the real one lacks, and can choose the wrong order."], "structure": {"cell": {"a": 5.601, "b": 3.649, "c": 6.12, "beta": 90.61}, "sites": [["Cr", "1a", 0, 0, 0], ["Rh", "1a", 0.4943, 0, 0.0902], ["Rh", "1b", 0.493, 0.5, 0.4961], ["Rh", "1b", 0.9949, 0.5, 0.6008], ["As", "1a", 0.1903, 0, 0.3783], ["As", "1a", 0.7011, 0, 0.7073], ["As", "1b", 0.3054, 0.5, 0.8771], ["As", "1b", 0.7986, 0.5, 0.21]], "relaxed_in": "r²SCAN", "starting_structure": "a calculated one from the Open Quantum Materials Database"}, "values": {"is_altermagnet": false, "largest_spin_moment_within_a_sphere_μB": 2.52}, "ground_state": {"method": "r²SCAN", "program": "dft", "energy_above_hull_meV_per_atom": 49, "magnetic_order": "antiferromagnetic"}, "notes_on_the_results": {"notes": ["In the calculated order, spins are parallel out to 3.65 Å, and opposed in all of the Cr–Cr pairs at 5.60 Å and in none at 6.12 Å. The real crystal's pattern can be another.", "It isn't an altermagnet, since a translation takes one spin's atoms to the other's, which makes the two spins' bands the same at every k-point. None of the orders that were searched is one."]}}